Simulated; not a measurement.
{"formula": "CsTmZnSe3", "space_group": "Cmcm", "property": "dielectric response", "method": {"name": "r²SCAN perturbation theory for the field, and r²SCAN+rVV10 finite displacements for the vibrations, at 0 K", "program": "our DFT code", "known_error": "In our tests against measurements, in r²SCAN, electronic permittivities of main-group and closed-shell compounds were typically 4% too high (65 crystals), and static ones under 20 were 4% off (85, mostly measured at room temperature), but no tested crystal had 4f in the core without being an oxide."}, "notes": ["The indices and the reflectance, at normal incidence, hold well below the gap and above the vibrations, and the polarisability is by Clausius and Mossotti's relation. A single permittivity is a mean over directions, and the single index and the reflectance follow from the mean electronic permittivity. The principal indices are listed lowest first, and the birefringence is their spread.", "Tensors have x along a and y in the plane of a and b, and a Born tensor is that of the atom at its site's listed position, with a row for each direction of the field. An element's sites are numbered in the structure's order.", "The listed frequencies are harmonic, at Γ and transverse, with each degenerate set given once. Stability away from Γ wasn't calculated.", "The remaining notes are on the crystal's structure and ground state.", "Tm is calculated as trivalent, with its 4f electrons held in the core, so their moment and levels are left out. Its PAW file is pslibrary's, regenerated with an added f projector that was set by agreement with VASP.", "Tm's empty 4f level may really lie below the conduction band, and narrow the gap.", "The gap in r²SCAN+rVV10 is usually too narrow, unless a real 4f level lies inside it."], "structure": {"cell": {"a": 4.08, "b": 15.806, "c": 10.761}, "sites": [["Cs", "4c", 0, 0.2583, 0.25], ["Tm", "4a", 0, 0, 0], ["Zn", "4c", 0, 0.5407, 0.25], ["Se", "4c", 0, 0.946, 0.25], ["Se", "8f", 0, 0.3822, 0.5556]], "relaxed_in": "r²SCAN+rVV10", "starting_structure": "a measured one from the Crystallography Open Database"}, "values": {"static_permittivity": 10.3, "electronic_permittivity": 5.05, "ionic_permittivity": 5.22, "refractive_index": 2.25, "principal_refractive_indices": [2.046, 2.336, 2.346], "birefringence": 0.3, "reflectance_below_the_gap": 0.147, "electronic_polarisability_Å3_per_formula_unit": 23.8, "static_permittivity_tensor": [[12.1, 0, 0], [0, 6.74, 0], [0, 0, 12.0]], "electronic_permittivity_tensor": [[5.45, 0, 0], [0, 4.19, 0], [0, 0, 5.5]], "born_charges_e": [{"site": "Cs", "mean": 1.42, "tensor": [[1.1, 0, 0], [0, 1.91, 0], [0, 0, 1.25]]}, {"site": "Tm", "mean": 3.46, "tensor": [[4.3, 0, 0], [0, 1.73, 0.37], [0, 0.47, 4.36]]}, {"site": "Zn", "mean": 1.53, "tensor": [[1.93, 0, 0], [0, 0.81, 0], [0, 0, 1.86]]}, {"site": "Se1", "mean": -2.19, "tensor": [[-2.26, 0, 0], [0, -1.17, 0], [0, 0, -3.15]]}, {"site": "Se2", "mean": -2.11, "tensor": [[-2.53, 0, 0], [0, -1.64, 0.07], [0, 0.16, -2.16]]}], "infrared_active_frequencies_cm-1": [38, 57, 63, 76, 83, 84, 97, 110, 129, 149, 162, 169, 169, 172, 223, 237], "permittivity_that_each_adds": [0.09, 0.05, 0.15, 0.32, 0.07, 0.27, 0.73, 0.0, 1.81, 0.69, 0.29, 0.41, 0.0, 0.14, 0.11, 0.1], "other_optical_frequencies_cm-1": [47, 52, 52, 54, 78, 81, 88, 127, 128, 130, 148, 160, 160, 174, 190, 200, 238], "highest_polar_longitudinal_frequency_cm-1": 249}, "ground_state": {"method": "r²SCAN+rVV10", "program": "our DFT code", "energy_above_hull_meV_per_atom": 0, "magnetic_order_without_4f_moments": "none"}, "notes_on_the_results": {"notes": ["Of the 5.22 that the ions add to the mean permittivity, 1.81 comes from the vibration at 129 cm⁻¹ (kinetic energy 62% Se and 33% Tm), 0.73 from that at 97 cm⁻¹ (43% Tm, 39% Se and 18% Zn) and 0.69 from that at 149 cm⁻¹ (52% Se and 37% Tm). The lowest vibration that adds 0.1 or more is at 63 cm⁻¹ (36% Cs, 35% Tm and 27% Se), and adds 0.15. The polar vibrations' mean frequency, weighted by what each adds and taken over inverse squares, is 112 cm⁻¹. That leaves out those under 57 cm⁻¹, which together add only 0.09.", "The lowest optical vibration's kinetic energy is 41% Cs, 33% Tm and 25% Se, and the highest one's 61% Zn and 39% Se.", "The structure's symmetry forbids piezoelectricity."]}, "run_times": {"this_property": ["Our DFT code, r²SCAN+rVV10 finite-difference Γ-point phonons with their ground state (12 atoms, 81 k-points): 7.5 min on 16 vCPUs (Intel Xeon).", "Our DFT code, r²SCAN DFPT permittivity and Born charges with their ground state (12 atoms, 81 k-points, 768-point k-mesh for the field's response in a reduced basis): 7.5 min on 16 vCPUs (AMD EPYC).", "Together these used 4.0 vCPU-hours."]}}